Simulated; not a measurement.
{"series": "AlH3(N(CH3)3)* → AlH3* + N(CH3)3* on Al₃Ta(110)", "what_changes": "the layer that covers the face", "about": "These values are gathered from the members' own records, and the series may have further members that aren't given here. A pair of members is compared in the methods that have both. The methods disagree on it if two put it in opposite orders, each by more than any stated margin, and it's otherwise too close to tell if one is within that margin. Signs are counted likewise. A percentage is null where the mean size is within the margin. Agreement between methods doesn't show that they're right.", "quantities": [{"quantity": "the top above the free molecule, in eV", "methods_and_checks": ["Plane-wave PAW DFT. rev-vdW-DF2 made the structures and vibrations, from starts that learned potentials proposed, and r²SCAN+rVV10, optB88-vdW and RPBE are single points on those structures. optB88-vdW is close kin to rev-vdW-DF2, so their agreement shows little. RPBE has no dispersion, so it binds large fragments too weakly, to the slab and to each other. A star marks what is adsorbed. Energies are electronic, with no zero-point energy unless they say so. PET-MAD ran with D3 dispersion. A covered cell keeps its whole layer, and no barrier to getting through that is counted. Against 15 barriers of small molecules on Ru, Rh, Ir and NiAl, derived from measurements (three are those of functionals that match molecular beams, one of them RPBE), the mean absolute error was 0.41 eV (46% of the mean size) in rev-vdW-DF2, 0.50 (55%) in r²SCAN+rVV10, 0.35 (39%) in optB88-vdW and 0.16 (18%) in RPBE. On average rev-vdW-DF2 put the 7 from the gas 0.56 eV (77%) too low, the 5 splittings on the surface 0.29 eV (31%) too low and the 3 recombinations 0.28 eV (22%) too high. In rev-vdW-DF2, 29 differences between them of over 0.2 eV (0.87 on average) were 58% off, and 86% had the right sign. So rev-vdW-DF2 missed our pass mark (0.2 eV and 25%, with differences under 50% off and 85% right in sign). RPBE met it. Trends between faces are barely tested. No measured case had a halogen, a precursor or a large ligand, or was on Mo or a silicide. That check is of clean faces. Among spectators only two values were checked, water's binding among O on Ru and CO's barrier to burning among O on Rh (with 0.44 of a layer, against the measured 0.5), and the mean absolute error was 0.18 eV (20% of the mean size) in rev-vdW-DF2, 0.33 (37%) in r²SCAN+rVV10, 0.18 (21%) in optB88-vdW and 0.27 (30%) in RPBE. These are too few for a pass."], "members": [{"member": "none", "rev-vdW-DF2": -1.03, "r²SCAN+rVV10": -1.13, "optB88-vdW": -0.98, "RPBE": -0.3}, {"member": "N(CH3)2*, 5 in the cell, or 3.6 a nm²", "note": "In DFT a rough band between a minimum of the reactants and one of the products showed no saddle above both, so the top is the highest minimum on it. Its own record lists doubts. ", "r²SCAN+rVV10": -0.82, "optB88-vdW": -0.73, "RPBE": 0.55}, {"member": "I*, 8 in the cell, or 5.7 a nm²", "note": "On the lowest proposed path DFT couldn't converge this step's saddle, so the barrier is only an estimate, which may be too high or too low. Its own record lists doubts. ", "r²SCAN+rVV10": -0.47, "optB88-vdW": -0.45, "RPBE": 0.6}, {"member": "Br*, 10 in the cell, or 7.2 a nm²", "note": "The saddle's mode hardly changes the reacting Al–N distance, so it's mainly another motion, such as a turn, a slide or an approach to the slab. Its own record lists doubts. ", "r²SCAN+rVV10": -0.51, "optB88-vdW": -0.41, "RPBE": 0.75}, {"member": "CH3*, 10 in the cell, or 7.2 a nm²", "note": "On the lowest proposed path DFT couldn't converge this step's saddle, so the barrier is only an estimate, which may be too high or too low. Its own record lists doubts.", "r²SCAN+rVV10": -0.29, "optB88-vdW": -0.03, "RPBE": 1.16}, {"member": "Cl*, 10 in the cell, or 7.2 a nm²", "note": "Its own record lists doubts. ", "r²SCAN+rVV10": -0.43, "optB88-vdW": -0.34, "RPBE": 0.66}, {"member": "F*, 21 in the cell, or 15.1 a nm²", "note": "On the lowest proposed path DFT couldn't converge this step's saddle, so the barrier is only an estimate, which may be too high or too low. Its own record lists doubts. ", "rev-vdW-DF2": -0.58, "r²SCAN+rVV10": -0.57, "optB88-vdW": -0.85}, {"member": "Al*, 24 in the cell, or 17.2 a nm²", "rev-vdW-DF2": 0.02, "r²SCAN+rVV10": 0.04, "optB88-vdW": 0.02, "RPBE": 0.74}, {"member": "Ta*, 25 in the cell, or 17.9 a nm²", "note": "Its own record lists doubts.", "rev-vdW-DF2": -3.26, "r²SCAN+rVV10": -3.8, "optB88-vdW": -3.12, "RPBE": -2.26}]}]}